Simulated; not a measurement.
{"formula": "MgZn3O4", "space_group": "Pmn2_1", "property": "point defect", "of": {"defect": "O vacancy", "site": ["O", "2a", 0, 0.1657, 0.6195]}, "method": {"name": "r²SCAN supercell at one k-point, searched from several starting structures in PBEsol, corrected for its size, and set against HSE06's band edges", "program": "VASP 6.6.1, with our DFT code for the band edges and the permittivity, and pydefect 0.10.1 for the correction", "known_error": "Seven anion vacancies' levels were 0.6 eV from measured ones on average; formation energies were 0.5 eV off for Schottky and Frenkel pairs, nearly all in halides, and a like calculation of neutral oxygen vacancies was 0.8 eV off."}, "notes": ["Charges from +2 to 0 were calculated, in a supercell of 64 atoms whose images lie 10.0 Å apart. There, at one mean-value k-point, away from Γ, VASP relaxed nine defect structures with PBEsol, and then, with r²SCAN, the best at each charge that the defect held. A relaxation stops, often at its first step in the second functional, once it is predicted to gain under 4 meV more in the first or 8 meV in the second, and that gain is counted. One that runs out of steps may have up to 50 meV left. The size correction (after Kumagai and Oba) uses a static permittivity of 7.6 to 8.5 by axis. Of three sites it is on the one that is lowest at a charge of +2, by 0.24 and 0.37 eV in PBEsol. Its other charges were started only there, and on another site its levels may differ.", "The remaining notes are on the crystal's structure and ground state.", "The gap of an oxide of Zn, Cd, In or tetravalent Sn in r²SCAN is often half the real one."], "caution": "Some of these results are doubtful; see the notes after them.", "values": {"host_band_gap_eV": 3.2, "stable_charges": [2, 0], "further_charges_may_be_stable": true, "transition_levels": [{"charges": "+2/0", "above_valence_band_eV": 1.94, "below_conduction_band_eV": 1.26}], "formation_energy_with_fermi_level_at_valence_band_top_eV": {"+2": -2.6, "+1": -0.47, "0": 1.28}, "formation_energy_with_fermi_level_in_mid_gap_eV": 0.6, "growth_for_these_energies": {"favours_the_defect": "most", "chemical_potentials_from_elements_at_0_K_eV": {"O": -3.27}, "in_equilibrium_with": ["the phases into which the crystal would decompose, in its place", "elemental Zn", "solid MgO from the Materials Project"]}, "opposite_growth": {"chemical_potentials_from_elements_at_0_K_eV": {"O": -1.1}, "in_equilibrium_with": ["the phases into which the crystal would decompose, in its place", "O₂ gas at 1000 K and 1 bar"], "adds_to_formation_energy_eV": 2.17}, "capture_of_a_carrier": {"charge_before": 0, "captures": "hole", "zero_phonon_line_eV": 1.75, "relaxation_energy_eV": 0.97, "mean_phonon_energy_meV": 31, "huang_rhys_factor": 31.5, "classical_barrier_to_nonradiative_capture_eV": 0.16, "emission_peak_if_radiative_eV": 0.78, "emission_width_at_300_K_eV": 0.56}}, "structure": {"cell": {"a": 6.486, "b": 5.617, "c": 5.187}, "sites": [["Mg", "2a", 0, 0.1659, 0], ["Zn", "2a", 0, 0.8307, 0.4997], ["Zn", "4b", 0.2499, 0.3342, 0.5], ["O", "2a", 0, 0.1657, 0.6195], ["O", "2a", 0, 0.8339, 0.1175], ["O", "4b", 0.2487, 0.3326, 0.1178]], "relaxed_in": "r²SCAN", "starting_structure": "a calculated one from the Alexandria database"}, "ground_state": {"method": "r²SCAN", "program": "our DFT code", "energy_above_hull_meV_per_atom": 24, "magnetic_order": "none"}, "notes_on_the_results": {"notes": ["Aligned by the mean electrostatic potential, HSE06's valence-band top lies 0.92 eV below r²SCAN's, and its conduction-band bottom 0.34 eV above r²SCAN's, whose gap is 1.95 eV with the supercell's settings. Unless it is said below, a deep level stays put while those edges move, so its depth changes by that edge's shift.", "The level (+2/0) takes more than one electron at once (negative U), and there the charge +1 lies 0.19 eV higher.", "At a charge of +2, its nearest Mg (at first 1.97 Å away) moves about 0.75 Å outwards, and its 3 nearest Zn (at first 1.98 Å away) move about 0.45 Å outwards. At a charge of 0, its nearest Mg (at first 1.97 Å away) moves about 0.1 Å outwards, and its 3 nearest Zn (at first 1.98 Å away) move about 0.25 Å inwards.", "These energies put the crystal 24 meV per atom above its competing phases of other formulas, which is within the functional's error, so it is taken as level with them, which narrows the chemical potentials' range or fixes them.", "At a charge of 0 the defect can capture a hole from the valence-band top, which frees 1.75 eV. The atoms then move, by 5.3 amu^½ Å in mass-weighted distance, and give 0.97 eV to phonons, so the emission peaks at 0.78 eV. Of that relaxation, 0.30 eV is the correction for the cell's size, mostly for the ions' polarisation beyond it. The motion and its forces are only those within the cell. By the forces that set off that motion, the phonons' mean energy is 31 meV, and so the Huang–Rhys factor is 32. That makes the band 0.41 eV wide at half its height in the cold, and 0.56 eV at 300 K. The two states' parabolas cross 0.16 eV up, which is the classical barrier to capture without light. Any error in HSE06's gap passes into these energies. This capture is at the level (+1/0), 1.75 eV above the valence-band top and 1.45 eV below the conduction-band bottom. That isn't among the levels above, since the state at a charge of +1 misses being stable by 0.19 eV where it comes nearest. In that state, with one unpaired electron and 52% of the atoms' spin on three Zn and three O, its nearest Mg (at first 1.97 Å away) moves about 0.65 Å outwards, and its 3 nearest Zn (at first 1.98 Å away) move about 0.05 Å outwards. Stiff modes rule the phonons' mean energy, so the Huang–Rhys factor is a lower bound. In our tests in GaN, this method's emission peaks were 0.15 to 0.9 eV too low.", "No run was made at a negative charge, since the search stops where PBEsol shows no level of the defect's own for more electrons, so such a state isn't ruled out.", "O₂ is taken as no richer than at 1000 K and 1 bar, and all else is at 0 K. With the Fermi level less than 1.30 eV above the valence-band top its energy is below zero, so it would form until it had pushed the Fermi level back.", "HSE06 often makes so wide a gap too narrow, by a few tenths of an eV or, in the widest, by over 2 eV, so levels may lie further from one edge or both than is given, and one just inside the true gap may be missed. The edges' error also passes into the formation energies of charged states, and of those with a shallow or localised carrier."]}, "run_times": {"this_property": ["Our DFT code, r²SCAN single point (16 atoms, 48 k-points): 11 s on 4 vCPUs (AMD EPYC).", "Our DFT code, HSE06 single point with band energies (16 atoms, 54 k-points, bands at 1 k-point): 48 s on 16 vCPUs (AMD EPYC).", "Our DFT code, r²SCAN single point with band energies (16 atoms, 108 k-points, bands at 4 k-points): 14 s on 4 vCPUs (AMD EPYC).", "Our DFT code, r²SCAN DFPT Γ-point phonons, permittivity and Born charges with their ground state (16 atoms, 96 k-points, further k-points of its own for the field's response): 77 s on 16 vCPUs (AMD EPYC).", "pydefect, finite-size charge corrections, 10 runs: 2 to 3 s each on 4 vCPUs (AMD EPYC), summing to 26 s.", "Its runs, timed or not, include those on the perfect crystal, and any on an element, but not those behind its hull of competing phases."]}}